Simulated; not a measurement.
{"formula": "CaMnBi2", "space_group": "P4/nmm", "property": "dilute substitutional solute", "of": {"solute": "Al"}, "method": {"name": "r²SCAN+rVV10 supercell, relaxed in a fixed cell and corrected for its strain", "program": "dft", "known_error": "In pure non-magnetic metals, plain r²SCAN missed 22 measured heats of solution by 0.13 eV on average and up to 0.5, 32 changes of volume by 0.6 Å³ and up to 3.8, with transition metals' the worst, and 18 bindings with a vacancy by 0.07 eV and up to 0.2, and all three heats at saturation were 0.3 to 0.7 eV too high; no compound was checked; no magnet was checked in this functional."}, "notes": ["One atom of Al took the place of one of Mn or Bi or Ca in an antiferromagnetic supercell of 48 atoms that repeats every 10.0 Å, and the atoms were relaxed in the fixed cell. Each of four unlike sites was calculated.", "An element's sites are numbered in the order in which the structure lists them.", "The values leave out spin–orbit coupling.", "The remaining notes are on the crystal's structure and ground state.", "r²SCAN+rVV10 can give a metal moments that are too large, or that the real one lacks, and can choose the wrong order."], "values": {"replaces": "Mn", "heat_of_solution_from_its_element_eV": 0.46, "chemical_potential_of_the_replaced_atom_for_that_heat_from_its_element_eV": -0.15, "heat_of_solution_at_saturation_eV": 0.96, "change_of_volume_Å3_per_solute_atom": 2.0}, "structure": {"origin_choice": 2, "cell": {"a": 4.472, "c": 11.052}, "sites": [["Ca", "2c", 0.25, 0.25, 0.2696], ["Mn", "2a", 0.75, 0.25, 0], ["Bi", "2b", 0.75, 0.25, 0.5], ["Bi", "2c", 0.25, 0.25, 0.8404]], "relaxed_in": "r²SCAN+rVV10", "starting_structure": "a measured one from the Crystallography Open Database"}, "ground_state": {"method": "r²SCAN+rVV10", "program": "dft", "energy_above_hull_meV_per_atom": 0, "magnetic_order": "antiferromagnetic"}, "notes_on_the_results": {"notes": ["Its heat of solution on Mn is 0.46 eV, counted from fcc Al (space group Fm-3m). That is for the growth of the host that favours the solute most, with a chemical potential, counted from the element at 0 K, of −0.15 eV for Mn, in equilibrium with solid CaBi₂ from the Materials Project. The heat would be 0.56 eV on Bi1, 1.53 eV on Ca and 1.61 eV on Bi2, in the growth that favours each. So those differences needn't be site preferences. The Al prefers the site of Mn to that of Bi1 by 0.23 eV where the host is grown poorest in Mn, the site of Bi1 to that of Mn by 0.04 eV where it is poorest in Bi, and the site of Mn to that of Bi1 by 0.18 eV where it is poorest in Ca. At saturation the heat on Mn is 0.96 eV, with chemical potentials, counted from the elements at 0 K, of −0.50 eV for Al and −0.15 eV for Mn, in equilibrium with solid CaBi₂ from the Materials Project and solid MnAl from the Materials Project. The higher the heat at saturation, the less dissolves.", "With the Al on Mn, relaxing moves the nearest atoms: 4 Bi by under 0.01 Å; 4 Mn by 0.02 Å outwards. The Al stays on the site, and as nearest neighbours has 4 Bi at 2.85 Å and 4 Mn at 3.18 Å. By the cell's stress and the host's bulk modulus, each atom of Al would swell the crystal by 2.0 Å³, or 7% of a mean atom's volume. The Al itself has next to no moment. The cell has a net moment of 4.84 μB.", "On Bi1 the Al would change the volume by −9.2 Å³, and has 4 Bi at 2.84 to 2.95 Å and 4 Ca at 3.50 Å. On Ca it would change the volume by −1.0 Å³, and has 8 Bi at 3.16 to 3.49 Å and 4 Mn at 3.86 Å. On Bi2 it would change the volume by −8.4 Å³, and has 4 Mn at 2.63 Å and 4 Ca at 3.29 Å.", "No site between the atoms was calculated. Each cell was relaxed again after the Al had been pushed 0.3 Å off its place, so that no symmetry could hold it. That gained no more than 0.02 eV. A lower form may still have been missed. Zero-point motion and the entropy of vibrations are left out.", "The remaining notes are on the crystal's structure and ground state.", "Spin–orbit coupling takes the ground state's density of states at the Fermi level from 0.23 to 0.31 per eV per atom."]}, "run_times": {"this_property": ["Choice of a supercell: 2 s on 16 vCPUs (Intel Xeon).", "r²SCAN+rVV10 single point, 11 runs (spin-polarised): from 1.9 min (8 atoms, 720 k-points) to 26 min (48 atoms, 120 k-points) on 16 vCPUs (Intel Xeon), summing to 2.8 h.", "r²SCAN+rVV10 relaxation in a fixed cell, 13 runs (48 atoms, 12 k-points, spin-polarised): from 2.5 min (6 steps) to 6.9 min (5 steps) on 16 vCPUs (Intel Xeon), summing to 60 min.", "Together these used 61 vCPU-hours.", "Its runs, timed or not, include those on the perfect crystal, but not any shared ones behind its elements' energies and its competing phases."]}}